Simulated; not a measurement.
{"formula": "HfZrBiP", "space_group": "P-3m1", "property": "plasma frequency and Fermi velocity", "method": {"name": "r²SCAN", "program": "The DFT code and BoltzTraP2 26.3.1", "known_error": "In our tests on 28 metals, its plasma frequencies missed the measured ones by 13% in the median and were mostly too high, most of all in the magnets Fe and FeSn, at 1.7 and 2.6 times the measured."}, "notes": ["BoltzTraP2 interpolated the bands from 2694 irreducible k-points. The sums over the Fermi surface are at 300 K, without spin–orbit coupling. The plasma frequency is Drude's, unscreened. All electrons are taken to have one mean free path λ, which isn't calculated. Correlations that make electrons heavier are left out."], "structure": {"cell": {"a": 3.852, "c": 13.466}, "sites": [["Hf", "2d", "1/3", "2/3", 0.0969], ["Zr", "2d", "1/3", "2/3", 0.4004], ["Bi", "2d", "1/3", "2/3", 0.7528], ["P", "1a", 0, 0, 0], ["P", "1b", 0, 0, 0.5]], "relaxed_in": "r²SCAN", "starting_structure": "a calculated one from the Open Quantum Materials Database"}, "values": {"plasma_frequency_eV": 2.39, "rms_fermi_velocity_1e5_m_per_s": 4.4, "resistivity_times_mean_free_path_1e-16_ohm_m2": 43.1, "lowest_plasma_frequency_eV": 2.2, "highest_plasma_frequency_eV": 2.48, "resistivity_times_mean_free_path_along_best_axis_1e-16_ohm_m2": 39.6, "resistivity_times_mean_free_path_along_worst_axis_1e-16_ohm_m2": 52.2}, "ground_state": {"method": "r²SCAN", "program": "dft", "energy_above_hull_meV_per_atom": 0, "magnetic_order": "none"}, "notes_on_the_results": {"notes": ["The plasma frequency is 2.48 eV in the ab plane and 2.20 along c, with a root mean square of 2.39. On their own k-mesh, these sums have 0.24 states per eV and atom at the Fermi level.", "The resistivity times λ is 39.6 × 10⁻¹⁶ Ω m² in the ab plane and 52.2 along c, with a harmonic mean of 43.1."]}, "run_times": {"this_property": ["r²SCAN single point with band energies (8 atoms, 300 k-points, bands at 69 k-points): 10 s on 4 vCPUs (AMD EPYC).", "r²SCAN single point with band energies, 9 runs (8 atoms, 300 k-points): from 10 s (bands at 320 k-points) to 28 s (bands at 1,347 k-points) on 16 vCPUs, summing to 2.7 min.", "BoltzTraP2, band interpolation and Boltzmann transport, 5 runs (8 atoms, 9 bands): from 4 s (69 irreducible k-points) to 53 s (2,694 irreducible k-points) on 4 vCPUs (AMD EPYC), summing to 74 s.", "Together these used 49 vCPU-minutes."]}}